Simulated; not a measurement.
{"formula": "LiAg", "space_group": "I4_1/amd", "property": "electric field gradients and quadrupole couplings", "method": {"name": "r²SCAN", "program": "dft", "known_error": "In our tests on 74 crystals, 83 quadrupole couplings of various elements lay typically 10% from the measured ones, and within 25% four times in five, though small ones can be far off."}, "notes": ["The gradients are for atoms at rest. Vzz is the tensor's principal value of largest size. A coupling is the size of eQVzz/h, for the isotope's tabulated quadrupole moment Q (Stone, IAEA, INDC(NDS)-0833, 2021)."], "caution": "Some of these results are doubtful; see the notes after them.", "values": {"sites": {"Li": {"Vzz_1e21_V_per_m2": -0.01}, "Ag": {"Vzz_1e21_V_per_m2": 1.18, "asymmetry": 0.0}}}, "structure": {"origin_choice": 2, "cell": {"a": 4.637, "c": 6.121}, "sites": [["Li", "4a", 0, 0.75, 0.125], ["Ag", "4b", 0, 0.25, 0.375]], "relaxed_in": "r²SCAN", "starting_structure": "a calculated one from the Materials Project"}, "ground_state": {"method": "r²SCAN", "program": "dft", "energy_above_hull_meV_per_atom": 17, "magnetic_order": "none"}, "notes_on_the_results": {"notes": ["At Ag, a coarser mesh of k-points may change the gradient by up to a quarter, or by 0.04 × 10²¹ V/m² where it is small.", "At Li the asymmetry comes out as 0.00, with Vzz along c (towards a neighbouring Ag), and 7Li's coupling and highest NQR line as 0.008 and 0.004 MHz. Only Vzz is given as a value, and it shows only that the gradient is near zero, since in a metal so small a one may be mostly the k-mesh's noise.", "The remaining notes are on the crystal's structure and ground state.", "The crystal lies 17 meV per atom above another structure of this formula, one from Alexandria in space group I4_1/amd too, with much the same sites but 2% smaller in volume."]}, "run_times": {"this_property": ["r²SCAN single point with electric field gradients (4 atoms, 25×25×25 k-mesh): 9 s on 16 vCPUs (AMD EPYC).", "r²SCAN single point with electric field gradients (4 atoms, 18×18×18 k-mesh): 17 s on 4 vCPUs (AMD EPYC).", "Together these used 3.5 vCPU-minutes."]}}